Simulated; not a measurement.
{"formula": "K2OsO4", "space_group": "C2/m", "property": "orbital make-up of the electronic states", "method": {"name": "r²SCAN, with Löwdin's projections of the states", "program": "our DFT code", "known_error": "In our tests on 61 crystals, our DFT code and VASP agreed within 0.05 eV on a centre and 1 point on a share nine times in ten, but another choice of orbitals often changes a share by 10 to 60% of itself, and typically moves a centre by 0.1 eV, or by 0.3 for an early metal's d and 0.7 for a metal's p."}, "notes": ["Our DFT code projects the states on free atoms' orbitals, made orthogonal by Löwdin's method, and our own script averages over energy, so counts and shares are approximate.", "A shell's centre is the mean energy of the middle 80% of its filled states, over all its element's atoms, and its marks are the means around their 10% and 90% points. Its count includes its share of the bonds, so a formally empty shell has one too.", "What a shell has below the lowest energy that is counted, as in the 2s bands of N, O and F, is left out, so its count can be short.", "Energies are from the valence-band top, and states are counted down to −12 eV, or −17 for K 3p. A shell may have gaps between its marks, so its centre is a mean and needn't be a level. Weight in a distant band can pull a mark far out, and the centre too.", "The shares of the highest filled and the lowest empty state are means over any states that are degenerate with them. Those within 0.3 eV can differ, since a flatter band nearby can outweigh that state.", "The rest of the states lies in shells that aren't named, such as most elements' outer s, or in no orbital, as between the atoms. Most metals' empty p shells aren't projected on, so their neighbours' counts and shares take in part of that weight.", "These states are calculated without spin–orbit coupling, which would split Os 5d.", "The remaining notes are on the crystal's structure and ground state.", "With spin–orbit coupling a gap in r²SCAN is usually too narrow, so it needn't be nearer the real one than the gap without.", "The magnetic orders were compared without spin–orbit coupling, which is strong on Os, and can change which is lowest.", "r²SCAN can choose the wrong magnetic order, or give one to a crystal that really has none."], "caution": "The crystal's structure or ground state is in some doubt; see the notes after the results.", "values": {"filled_shells": {"K 3p": {"electrons_per_atom": 6.0, "centre_eV": -13.9, "lower_mark_eV": -14.1, "upper_mark_eV": -13.8}, "Os 5d": {"electrons_per_atom": 5.1, "centre_eV": -6.2, "lower_mark_eV": -7.3, "upper_mark_eV": -0.4}, "O 2p": {"electrons_per_atom": 4.9, "centre_eV": -4.66, "lower_mark_eV": -7.0, "upper_mark_eV": -2.5}}, "shares_within_0.3_eV_of_the_valence_band_top_percent": {"O 2p": 54, "Os 5d": 43, "the rest": 4}, "shares_within_0.3_eV_of_the_conduction_band_bottom_percent": {"Os 5d": 52, "O 2p": 43, "the rest": 5}, "shares_of_the_highest_filled_state_percent": {"O 2p": 55, "Os 5d": 42, "the rest": 3}, "shares_of_the_lowest_empty_state_percent": {"Os 5d": 53, "O 2p": 41, "the rest": 6}}, "structure": {"cell": {"a": 12.447, "b": 6.027, "c": 7.526, "beta": 116.05}, "sites": [["K", "4i", 0.012, 0, 0.2365], ["K", "4i", 0.3439, 0, 0.2478], ["Os", "4i", 0.3246, 0, 0.7731], ["O", "4i", 0.1653, 0, 0.6239], ["O", "4i", 0.413, 0, 0.639], ["O", "8j", 0.1423, 0.2567, 0.0744]], "relaxed_in": "r²SCAN", "starting_structure": "a calculated one, made by putting other elements into a structure from the Materials Project or the Crystallography Open Database and relaxing it with the learned potential PET-OMat"}, "ground_state": {"method": "r²SCAN", "program": "our DFT code", "energy_above_hull_meV_per_atom": 64, "magnetic_order": "antiferromagnetic", "kind_of_order_is_decided_in_this_method": false}, "notes_on_the_results": {"notes": ["The highest energy at which K 3p holds most of the states is −13.76 eV, and the next band begins 6.40 eV above that.", "The remaining notes are on the crystal's structure and ground state.", "Started from a learned potential's guess instead, DFT relaxes the crystal into another form, with space group C2/m and 18.02 Å³ per atom, which is 10 meV per atom lower.", "The crystal lies 64 meV per atom above another structure of this formula, one from our own calculations in space group Amm2.", "Without a U, the gap in r²SCAN of a compound with moments on an open d shell can be several times too narrow."]}, "run_times": {"this_property": ["Our DFT code, r²SCAN single point with density of states (28 atoms, 48 k-points, 432-point k-mesh for the density of states, spin-polarised): 20 min on 16 vCPUs (Intel Xeon)."]}}